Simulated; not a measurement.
{"what": "the Si 2p and N 1s XPS lines at a defect", "defect": "a dangling bond on Si, backed by three Si", "place": "1.4 Å into the Si from interface 1, Si(001) under nitrided SiO₂", "stack": "nitrided SiO₂ on Si(001)", "series": ["XPS lines: the dangling bonds of one stack, in a stack of nitrided SiO₂ on Si(001)"], "model": "The clean cell has 262 atoms and is 12.2 × 12.2 Å in the plane. It repeats 18 Å of Si and 12 Å of amorphous SiO₂, with no vacuum. In the plane the Si has r²SCAN's lattice constant (a = 5.444 Å). The film is one small, fully bonded network of about 2.3 g/cm³, which stands in for the glass. It has six N atoms near interface 1 and three near interface 2, but its band edges and permittivity are taken as the pure oxide's. The channel's atoms with one, two and three bonds to O or N number 4, 4 and 2 at interface 1, and 4, 6 and 1 at interface 2. The cell is one of 48 networks that were annealed by switching bonds under a model of springs, with five H atoms on chosen sorts of site. The learned potential PET-MAD relaxed the lowest, and r²SCAN chose among eight for a low energy, a clean gap, a small field in the channel and a usual density. The cell was aged until 47 anneals and pushes with PET-MAD proposed nothing that r²SCAN put 0.01 eV lower. r²SCAN then relaxed its atoms and its period. A real interface has many local structures, and this is only one.", "method": "XPS binding energies by ΔSCF in VASP 6.6.1, with plane waves to 420 eV and PAW potentials, in the screened hybrid HSE06, the meta-GGA r²SCAN and the GGA PBEsol, each self-consistent. A binding energy is the total energy with one core electron taken from one atom, less the ground state's, with the atoms held. The valence electrons relax about the hole. The hole is spherical and has no spin, and the other core electrons are frozen, so there are no multiplets, spin–orbit splittings, satellites or widths. The structures were relaxed beforehand in our DFT code's HSE06. The runs have the one k-point (¼, ¼, ¼). The electron leaves the cell, and the hole's periodic images are removed by this study's own solution of Komsa and Pasquarello's model, with the layers' calculated optical permittivities. That leaves a lone hole at its nearest interface, with the thick layer on each side going on for ever, and with any layer of under 8.5 Å between them as it is. No layer has free carriers. The defect has the lowest form that a search found near its site, from starts that were built by rule or proposed by learned potentials. It's named as it was built, and its bonds show what it became. Only a few of the added and near atoms have a hole. Most near ones were picked for a bond to an added atom or for the largest change of their potential in our DFT code, so they aren't typical. Each charge has the spin that a search for lower electronic states found in our DFT code, and keeps it with the hole. Of the charges that stayed at the defect, those given are up to three that HSE06 has lowest as the Fermi level crosses the gap of Si, with the one at its top, and the neutral one of a bare O vacancy. None under −4 was tried, and those over +4 only for some impurities and added protons. The defect's own images are removed by that model too, with static permittivities, and its cell is lined up with the clean stack at the far atoms. The PAW files are H, N, O and Si_GW. VASP's warning from BRMIX comes once, as a charged cell's run starts from neutral atoms' densities, and is harmless there. Where mixing didn't settle, a run went on by direct minimisation, and any error from FEXCP is that first try's.", "known_errors": "Against measurements, this study's HSE06 values (r²SCAN's at metals) were off on average by 0.32 eV (28.4%) in 55 shifts of atoms at interfaces or defects (with the right sign in 50 of the 51 of 0.3 eV or more), 0.33 eV (12.1%) in 16 shifts between layers (with the right sign in 16 of the 16 of 0.3 eV or more) and 0.42 eV (42% of a typical shift of 1 eV) in 38 lines counted from another element's or from a metal's Fermi level. Our marks are 25% with nine right signs in ten for each of the first two groups, and 0.5 eV for the third. By those, the first misses. Without GeO₂'s values, whose miss led us to change Ge's PAW file, the first group was 0.29 eV (26.6%) off, and the first misses. 49 more measured values have no calculated one. A measured peak's assignment to a bonding is itself often inferred, and some were measured on another shell, as Ga's and Ge's 3d. Of the shifts in the first two groups, Si's 36 were 0.20 eV (10.8%) off. As a test of the frozen core, HSE06's shifts between gas molecules were set against all-electron ΔSCF in PySCF: Si 2p was, on average over 5 shifts, 0.26 eV (12%) too large; N 1s was, on average over 5 shifts, 0.07 eV (2%) off. In r²SCAN, a cell of twice the area moved six shifts in three clean stacks by up to 0.04 eV (4% of a shift of 1 eV), and a 4 × 4 mesh of k-points by up to 0.01. A shift between two layers includes this model's interface dipole. Its error can only be judged from the band offsets, which have the functional's own error too. Over this study's defects the size checks average 0.02, 0.03 and 0.07 eV at charges 0, ±1 and ±2 (about 9, 3 and 6% of the initial-state changes), though far-reaching forms have none. At ±3 and ±4, where few have one, the correction for the defect's images averages 0.4 eV (25%). No higher charge has one, so those are the least sure. ", "notes": ["An unpaired electron splits the lines of the atoms that it lies on, and the values are of the mean.", "No value is given where it wasn't run, as r²SCAN's hole had drawn electrons into an empty level. That is so in HSE06 for Si124 in charge 0.", "No value is given where the hole pulls an empty level under the filled ones, and draws electrons into it, which sudden photoemission need not do. That is so in r²SCAN and PBEsol for Si124 in charge 0."], "conventions": "A shift is positive where the binding energy is higher, and counts from a layer's mean line in the clean stack: Si 2p from that of the Si. A mean line is that of the layer's regular inner atoms, with their mean initial state and the mean screening of up to three of them. A shift's initial-state part is that of the core's Kohn–Sham level in the ground state, and its final-state part is the rest, which comes from how the hole is screened. Each binding energy is calculated as a difference from the same line in a gas, and put on an absolute scale by the measured Si 2p at 107.3 eV in SiH₄ (as given in Ozaki, arXiv:1607.05544, 2016) and N 1s at 405.56 eV in NH₃ (as given in Huang, J. Chem. Theory Comput., 20, 7990, 2024). A shift uses no measured value. The valence edge of Si is its bulk's, at the layer's middle in the clean stack, in each functional's own bands, and a crystal's includes spin–orbit coupling. Its distance from this cell's last filled level is our DFT code's, with r²SCAN's for PBEsol. A measurement from the Fermi level is higher by that level's height over the edge. An IAO charge is an atom's charge in our DFT code's intrinsic atomic orbitals, in HSE06, without the hole. Atoms keep their numbers in the clean stack. A depth counts from the plane that divides two layers, which an interface's own atoms can lie on either side of. Both interfaces are Si(001) under nitrided SiO₂. Added atoms follow the last. A change is an atom's binding energy with the defect, less its own in the clean stack. Places in Å count from the defect's centre, with z across the layers. A size check is what a cell of twice the area, relaxed again, would add to a line's initial-state part, going by the potential at that atom in our DFT code's HSE06. The values don't include it.", "mean_lines_of_the_clean_stack": [{"line": "Si 2p", "layer": "Si", "inner_atoms": 90, "of_which_a_hole_counts_in_the_mean": 1, "shift_eV": "the zero", "Si 2p binding energy from the valence edge of Si, eV": {"HSE06": 99.14, "r²SCAN": 99.28, "PBEsol": 99.6}, "standard_deviation_of_their_initial_state_shifts_in_PBEsol_eV": 0.07, "slope_of_the_layer's_initial_state_shifts_along_z_in_PBEsol_eV_per_nm": 0.01, "part of the line that is screening by the other layers, in the continuum model, eV": 0.02}, {"line": "Si 2p", "layer": "amorphous SiO₂", "inner_atoms": 15, "of_which_a_hole_counts_in_the_mean": 3, "shift_eV": {"HSE06": 4.03, "r²SCAN": 4.15, "PBEsol": 3.76}, "Si 2p binding energy from the valence edge of Si, eV": {"HSE06": 103.17, "r²SCAN": 103.43, "PBEsol": 103.36}, "standard_deviation_of_their_initial_state_shifts_in_PBEsol_eV": 0.15, "slope_of_the_layer's_initial_state_shifts_along_z_in_PBEsol_eV_per_nm": -0.05, "part of the line that is screening by the other layers, in the continuum model, eV": -0.24}], "the_same_atoms_in_the_clean_stack": [{"atom": "Si124", "place": "1.3 Å into the Si from interface 1", "bonds_angstrom": {"H133": 1.486, "Si118": 2.341, "Si113": 2.353, "Si127": 2.392}, "iao_charge": 0.07, "Si 2p shift, eV": {"HSE06": 0.13, "r²SCAN": 0.15, "PBEsol": 0.09}, "parts_of_PBEsol's_shift_eV": {"initial_state": -0.15, "final_state": 0.24}}, {"atom": "N138", "place": "0.4 Å into the amorphous SiO₂ from interface 1", "bonds_angstrom": {"Si162": 1.717, "Si157": 1.718, "Si127": 1.803}, "bond_angles_degrees": [107, 121, 121], "iao_charge": -1.09, "N 1s binding energy from the valence edge of Si, eV": {"HSE06": 397.44, "r²SCAN": 397.66, "PBEsol": 397.93}}], "with_the_defect": [{"charge": "0", "net_spin_moment_mu_B": 1, "hirshfeld_spins_in_dft's_HSE06": {"Si124": 0.58}, "Fermi levels at which our DFT code's HSE06 has it lowest of the charges that stayed at the defect, in eV over the valence edge of Si where that layer comes nearest, in a gap of 1.13 eV": [0.0, 0.82], "place": "1.4 Å into the Si from interface 1", "atoms_with_a_hole": [{"atom": "Si124", "which": "0.0 Å from the defect's centre", "place": "1.4 Å into the Si from interface 1", "bonds_angstrom": {"Si118": 2.326, "Si113": 2.342, "Si127": 2.378}, "bond_angles_degrees": [102, 109, 111], "iao_charge": -0.03, "size_check_eV": 0.0}, {"atom": "N138", "which": "3.5 Å from the defect's centre", "place": "0.4 Å into the amorphous SiO₂ from interface 1", "bonds_angstrom": {"Si162": 1.716, "Si157": 1.718, "Si127": 1.802}, "bond_angles_degrees": [107, 121, 122], "iao_charge": -1.09, "N 1s binding energy from the valence edge of Si, eV": {"HSE06": 397.42, "r²SCAN": 397.64, "PBEsol": 397.89}, "change_eV": {"HSE06": -0.02, "r²SCAN": -0.03, "PBEsol": -0.03}, "parts_of_PBEsol's_change_eV": {"initial_state": -0.02, "final_state": -0.01}, "size_check_eV": 0.0}], "near_atoms_angstrom": {"Si124": [0.0, 0.0, 0.0], "Si118": [1.64, 1.11, -1.21], "Si113": [-2.03, -0.02, -1.18], "Si127": [0.86, -2.21, 0.12], "Si103": [-1.5, -1.87, -2.51], "N138": [1.42, -2.62, 1.78], "Si108": [2.19, -0.59, -2.71], "O228": [2.42, -0.16, 2.72], "Si116": [-0.81, -3.55, -1.01], "Si129": [3.6, 1.15, 0.11], "Si117": [2.77, -2.3, -1.26], "Si123": [-3.91, -0.33, 0.18], "O212": [-3.45, -1.28, 1.44], "Si106": [1.0, 3.0, -2.45], "O218": [1.13, 2.03, 3.31], "Si104": [-2.59, 1.81, -2.54], "Si157": [2.7, -1.76, 2.52]}, "PBEsol's initial-state changes of the near atoms' lines, with no hole, eV": {"Si124 2p": 0.19, "Si118 2p": 0.04, "Si113 2p": 0.07, "Si127 2p": 0.0, "Si103 2p": 0.05, "N138 1s": -0.02, "Si108 2p": 0.03, "O228 1s": -0.01, "Si116 2p": 0.0, "Si129 2p": 0.0, "Si117 2p": -0.01, "Si123 2p": 0.01, "O212 1s": 0.0, "Si106 2p": 0.0, "O218 1s": -0.01, "Si104 2p": 0.01, "Si157 2p": -0.01}}, {"charge": "−1", "net_spin_moment_mu_B": 0, "Fermi levels at which our DFT code's HSE06 has it lowest of the charges that stayed at the defect, in eV over the valence edge of Si where that layer comes nearest, in a gap of 1.13 eV": [0.82, 1.13], "place": "1.0 Å into the Si from interface 1", "atoms_with_a_hole": [{"atom": "Si124", "which": "0.0 Å from the defect's centre", "place": "1.0 Å into the Si from interface 1", "bonds_angstrom": {"Si118": 2.367, "Si113": 2.383, "Si127": 2.406}, "bond_angles_degrees": [92, 99, 99], "iao_charge": -0.3, "Si 2p shift, eV": {"HSE06": -1.4, "r²SCAN": -1.37, "PBEsol": -1.2}, "parts_of_PBEsol's_shift_eV": {"initial_state": -1.2, "final_state": 0.0}, "change_eV": {"HSE06": -1.52, "r²SCAN": -1.51, "PBEsol": -1.29}, "parts_of_PBEsol's_change_eV": {"initial_state": -1.04, "final_state": -0.25}, "size_check_eV": 0.01}, {"atom": "N138", "which": "3.4 Å from the defect's centre", "place": "0.4 Å into the amorphous SiO₂ from interface 1", "bonds_angstrom": {"Si162": 1.709, "Si157": 1.71, "Si127": 1.828}, "bond_angles_degrees": [110, 120, 122], "iao_charge": -1.1, "N 1s binding energy from the valence edge of Si, eV": {"HSE06": 396.87, "r²SCAN": 397.11, "PBEsol": 397.45}, "change_eV": {"HSE06": -0.57, "r²SCAN": -0.55, "PBEsol": -0.48}, "parts_of_PBEsol's_change_eV": {"initial_state": -0.47, "final_state": -0.01}, "size_check_eV": 0.0}], "near_atoms_angstrom": {"Si124": [0.0, 0.0, 0.0], "Si118": [1.6, 0.86, -1.52], "Si113": [-1.85, -0.18, -1.49], "Si127": [0.87, -2.23, -0.22], "N138": [1.5, -2.77, 1.41], "O228": [2.52, -0.32, 2.4], "O218": [1.21, 1.88, 2.97], "Si129": [3.61, 0.99, -0.28], "Si103": [-1.44, -2.01, -2.87], "O212": [-3.39, -1.43, 1.06], "Si123": [-3.8, -0.49, -0.22], "Si108": [2.26, -0.74, -3.07], "Si174": [2.67, 1.29, 2.56], "O240": [3.31, 1.79, 1.17], "Si116": [-0.73, -3.68, -1.36], "Si157": [2.78, -1.92, 2.16], "Si117": [2.79, -2.44, -1.61]}, "PBEsol's initial-state changes of the near atoms' lines, with no hole, eV": {"Si124 2p": -1.04, "Si118 2p": -0.49, "Si113 2p": -0.5, "Si127 2p": -0.53, "N138 1s": -0.47, "O228 1s": -0.38, "O218 1s": -0.35, "Si129 2p": -0.41, "Si103 2p": -0.41, "O212 1s": -0.38, "Si123 2p": -0.42, "Si108 2p": -0.45, "Si174 2p": -0.34, "O240 1s": -0.35, "Si116 2p": -0.36, "Si157 2p": -0.36, "Si117 2p": -0.4}}], "agreement_of_the_functionals_on_the_changes": {"margin": 0.1, "all methods": {"on_each_atom's_sign": {"agree": 2, "disagree": 0, "too_close_to_tell": 1}, "on_each_pair's_order": {"agree": 3, "disagree": 0}}, "r²SCAN against HSE06": {"on_each_atom's_sign": {"agree": 2, "disagree": 0, "too_close_to_tell": 1}, "on_each_pair's_order": {"agree": 3, "disagree": 0}, "mean_difference": 0.00667, "mean_absolute_difference_as_percent_of_the_mean_size": 1.9, "mean_absolute_difference_in_changes_between_atoms_as_percent_of_their_mean_size": 2.0}, "PBEsol against HSE06": {"on_each_atom's_sign": {"agree": 2, "disagree": 0, "too_close_to_tell": 1}, "on_each_pair's_order": {"agree": 3, "disagree": 0}, "mean_difference": 0.103, "mean_absolute_difference_as_percent_of_the_mean_size": 15.6, "mean_absolute_difference_in_changes_between_atoms_as_percent_of_their_mean_size": 16.0}}, "median minutes for one hole on 32 CPUs, with each functional starting from the last one's orbitals": {"PBEsol": 5.8, "r²SCAN": 7.5, "HSE06": 27.5}, "run_times": ["single points of the ground state in VASP, in PBEsol, then r²SCAN, then HSE06, 3 runs (261 to 262 atoms): 2,719 to 4,888 s each on 32 vCPUs (AMD EPYC).", "single points with a core hole in VASP, in PBEsol, then r²SCAN, then HSE06, 9 runs (261 to 262 atoms): 1,184 to 2,981 s each on 32 vCPUs (AMD EPYC, Intel Xeon).", "single points with a core hole in VASP, in PBEsol, then r²SCAN (261 atoms): 875 s on 32 vCPUs (AMD EPYC)."]}